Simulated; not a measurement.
{"formula": "NaMnPaN3", "space_group": "C2/m", "property": "relaxed structure and formation energy", "method": {"name": "r²SCAN", "program": "dft", "known_error": "On compounds of Pa to Cm in our tests, with or without rVV10, it missed over 50 measured formation enthalpies by 0.07 to 0.08 eV per atom and 147 volumes by 2.2% on average. Its competing phases and elements may have used any of our builds. Put on one zero, their energies agreed within 0.13 meV per atom in nine of ten, but about one magnetic run in fifty ended in another state."}, "notes": ["A learned potential took the relaxation's first steps, and DFT finished it. No distortion of lower symmetry was looked for, except any that an order of spins or orbitals brings, so the crystal may be unstable against one.", "The values with spin–orbit coupling rest on a further run, with no atom moved and the spins started along c. All the others leave it out. With Pa to Cm we haven't tested the coupling's effect on the formation energy against measurement, and it can differ much between functionals and between programs.", "The hull is built from a list of measured and predicted phases of these elements, in the same method. Most of those were relaxed by a learned potential and then loosely by DFT, which in a few left the potential's cell as it was.", "In our tests the cohesive energies of 22 transition metals missed by 0.4 eV per atom on average, and a compound carries its elements' errors in proportion.", "In our tests the cohesive energies of Th to Cm missed by up to 1 eV per atom.", "A label such as N1 counts that element's sites, in the structure's order.", "Our list of phases has no other structure of this formula, so none was compared.", "Few compounds of Pa have been made, so a missing competing phase is likelier than usual.", "Protactinium has no stable isotope, so this crystal is radioactive.", "Its gap is called direct or indirect in the zone of the magnetic cell, which is twice as large as the crystal's primitive cell and folds its bands.", "r²SCAN can choose the wrong magnetic order, or give one to a crystal that really has none."], "caution": "Some of these results are doubtful; see the notes after them.", "structure": {"cell": {"a": 12.982, "b": 3.768, "c": 6.723, "beta": 104.79}, "sites": [["Na", "4i", 0.1516, 0, 0.0751], ["Mn", "4i", 0.4933, 0, 0.7456], ["Pa", "4i", 0.1519, 0, 0.5909], ["N", "4i", 0.0081, 0, 0.2893], ["N", "4i", 0.3317, 0, 0.6257], ["N", "4i", 0.352, 0, 0.2121]], "relaxed_in": "r²SCAN", "before_relaxation": {"source": "a calculated one from the Alexandria database", "space_group": "C2/m", "cell": {"a": 12.991, "b": 3.726, "c": 6.943, "beta": 104.79}, "sites": [["Na", "4i", 0.1496, 0, 0.0721], ["Mn", "4i", 0.4949, 0, 0.7364], ["Pa", "4i", 0.1504, 0, 0.5871], ["N", "4i", 0.0081, 0, 0.2985], ["N", "4i", 0.3321, 0, 0.6213], ["N", "4i", 0.3512, 0, 0.214]]}}, "values": {"formation_energy_eV_per_atom": -1.091, "energy_above_hull_meV_per_atom": 61, "cohesive_energy_eV_per_atom": 5.27, "band_gap_eV": 0.46, "gap_is_direct": false, "least_direct_gap_eV": 0.61, "density_g_per_cm3": 7.33, "volume_Å3_per_atom": 13.25, "magnetic_order": "antiferromagnetic", "kind_of_order_is_decided_in_this_method": true, "net_moment_μB_per_formula_unit": 0.0, "formation_energy_with_spin_orbit_eV_per_atom": -1.105, "band_gap_with_spin_orbit_eV": 0.43, "dimensions_of_bonding": 3, "is_polar": false, "nearest_neighbours_Å": {"Mn–N": 1.9, "Pa–N": 2.29, "Na–N": 2.53}, "neighbours": {"Na": "7 N at 2.53 to 2.78 Å", "Mn": "4 N (2 at 1.90, 1 at 1.95 and 1 at 2.05 Å), 2 Na at 3.11 Å and 4 Pa (2 at 3.16 and 2 at 3.17 Å) [MnN₄ square]", "Pa": "7 N at 2.29 to 2.42 Å, 4 Mn (2 at 3.16 and 2 at 3.17 Å), 4 Na (1 at 3.26, 1 at 3.47 and 2 at 3.49 Å) and 5 Pa (2 at 3.62, 2 at 3.77 and 1 at 3.82 Å)", "N1": "2 Mn at 1.90 Å (166° apart), 2 Pa at 2.38 and 2.41 Å and 2 Na at 2.63 and 2.78 Å", "N2": "1 Mn at 2.05 Å, 3 Pa (1 at 2.29 and 2 at 2.42 Å) and 2 Na at 2.72 Å", "N3": "1 Mn at 1.95 Å, 2 Pa at 2.31 Å and 3 Na (1 at 2.53 and 2 at 2.69 Å)"}, "shortest_distances_of_other_pairs_Å": {"Mn–Mn": 3.35, "Na–Na": 3.52}, "lowest_mixture_of_other_formulas": [{"formula": "NaPaN2", "space_group": "R-3m", "share_of_atoms": 0.667, "formation_energy_eV_per_atom": -1.435, "structure_is_from": "OQMD"}, {"formula": "MnN", "space_group": "Fm-3m", "share_of_atoms": 0.333, "formation_energy_eV_per_atom": -0.587, "structure_is_from": "the Materials Project"}], "energy_above_that_mixture_meV_per_atom": 61}, "notes_on_the_results": {"notes": ["Through its 7 N, Na shares faces with 2 Pa, edges with 5 Na, 4 Mn and 2 Pa, and corners with 1 Mn and 6 Pa. Through its 4 N, Mn shares edges with 4 Na and 4 Pa, and corners with 1 Na, 2 Mn (Mn–N–Mn 166°) and 1 Pa. Through its 7 N, Pa shares faces with 2 Na, edges with 2 Na, 4 Mn and 5 Pa, and corners with 6 Na and 1 Mn.", "The formation energy is relative to bcc Na, antiferromagnetic δ-Mn (lower in r²SCAN than its usual form), tetragonal Pa and N₂ molecules.", "Spin–orbit coupling changes the gap by at most a third, and on average narrows the direct gaps by under a third of the least one, so the bands are taken not to be inverted by it.", "Without a U, the gap in r²SCAN of a compound with moments on an open d shell can be several times too narrow."]}, "run_times": {"relaxation_and_ground_state": ["The learned potential PET-OMat, first guess at the structure, which DFT may not use (12 atoms): 9 s on 4 vCPUs (Intel Xeon).", "r²SCAN single point, 2 runs (12 atoms): 9 s (72 k-points, spin-polarised) and 11 s (200 k-points, light settings) on 4 vCPUs.", "r²SCAN single point, 25 runs (spin-polarised): from 6 s (12 atoms, 200 k-points, light settings) to 54 s (24 atoms, 144 k-points) on 16 vCPUs, summing to 8.5 min.", "r²SCAN relaxation, 5 runs (spin-polarised): from 22 s (24 atoms, 120 k-points, 7 steps) to 82 s (24 atoms, 150 k-points, 8 steps) on 16 vCPUs (Intel Xeon), summing to 4.0 min.", "r²SCAN single point with band energies, 4 runs (24 atoms, spin-polarised): from 35 s (144 k-points, bands at 45 k-points) to 2.2 min (144 k-points, bands at 197 k-points) on 16 vCPUs (Intel Xeon), summing to 4.7 min.", "r²SCAN+SOC single point with band energies, 2 runs (24 atoms, 48 k-points): 35 s (bands at 15 k-points) and 42 s (with a search for the band edges over many further k-points) on 16 vCPUs (AMD EPYC).", "Together these used 5.0 vCPU-hours."]}}